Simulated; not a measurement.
{"formula": "Ni3PdSi4", "space_group": "P2_1/m", "property": "lattice thermal conductivity", "of": {"temperature_K": 600}, "method": {"name": "the phonons' Boltzmann equation with three-phonon, four-phonon and isotope scattering but none by electrons, and wave-like tunnelling between branches, on forces from r²SCAN", "program": "The DFT code, phono3py 4.13 and FourPhonon 1.3, with our own scripts for the force constants", "known_error": "In our test on six metals, against the lattice's part in published calculations that have the electrons' scattering, three came within 15% and three were about 2 to 4 times too high, and four carbides and nitrides that we checked for their high values were 4 to 9 times too high."}, "notes": ["The conductivity is the ordered model's. Scattering by disorder is left out, so the disordered alloy's may be several times lower, above all where it mixes unlike masses.", "The conductivity is a mean over directions, for the perfect lattice as it is at 0 K, whether or not that survives to this temperature.", "The force constants were fitted to the forces in 86 randomly displaced supercells, without the long-range forces of Born charges, which need a gap.", "In r²SCAN the crystal has no gap, or one of under 0.1 eV. Heat that electrons carry, which is most of a good metal's, is left out, and so is their scattering of phonons. In our test, InAs, InSb and black phosphorus, whose calculated gaps are under 0.1 eV, came within 13% of their measured conductivities. Cu, TiC and θ-TaN came within 15% of the lattice's part in published calculations that have that scattering, but W was 4 times as high. Al was about 2 to 3.5 times as high as published even without it. TiN, HfN, TaC and NbC, which were checked for their high values, were 4 to 9 times as high as published lattice parts.", "The strongest bonds set the cubic forces' share, which says little of a loosely held atom.", "The carriers' medians are weighted by the heat that each mode carries, and that of the free path needn't be the product of the other two. These medians follow whichever modes still carry the heat, so more scattering can raise them.", "Branches are counted from the lowest at each wavevector.", "The phonons' mesh has 585 wavevectors, and a listed mode's share of the heat is that of all its equivalent wavevectors together. The modes nearest Γ also stand for the longer waves that the mesh misses, so their shares, and those of the lowest frequencies, depend on the mesh.", "Tunnelling between branches is in the conductivity, and is left out of the shares of the heat and of the medians. Tunnelling isn't calculated again for any figure in grains, with one isotope or without four-phonon scattering.", "The grains' walls are taken to scatter every phonon.", "The heat capacity and the diffusivity too are the vibrations' alone.", "The supercells' electrons are smeared by 0.2 eV, which weakens any anomaly that comes from the Fermi surface.", "Wavevectors q are in the reciprocal axes of the conventional cell."], "values": {"conductivity_W_per_m_K": 3.1, "conductivity_by_axis_W_per_m_K": {"a": 3.3, "b": 3.0, "c": 3.0}, "isotopically_pure_conductivity_W_per_m_K": 3.1, "conductivity_in_100_nm_grains_W_per_m_K": 2.4, "lattice_thermal_diffusivity_mm2_per_s": 0.97, "isochoric_heat_capacity_MJ_per_m3_K": 3.17, "heat_carriers": {"median_free_path_nm": 19, "median_speed_km_per_s": 3.6, "median_lifetime_ps": 4.8, "percent_of_heat_capacity_that_carries_half_the_heat": 0.52}, "frequency_below_which_heat_is_carried_cm-1": {"50%": 66, "90%": 138}, "percent_of_heat_by_frequency_cm-1": {"0 to 40": 20, "40 to 60": 20, "60 to 80": 21, "80 to 100": 16, "100 to 120": 8, "120 to 140": 5, "140 to 160": 3, "160 to 180": 1, "180 to 200": 1, "over 200": 5}, "percent_of_heat_by_branch": {"1": 24, "2": 20, "3": 26, "4": 7, "5": 8, "6": 3, "7 to 48": 13}, "modes_that_carry_the_most_heat": [{"branch": 3, "at": "q = (1/9, 0, 0)", "equivalent_wavevectors": 2, "frequency_cm-1": 47, "speed_km_per_s": 6.5, "lifetime_ps": 20, "percent_of_heat": 4.1}, {"branch": 3, "at": "q = (0, 0, 1/5)", "equivalent_wavevectors": 2, "frequency_cm-1": 36, "speed_km_per_s": 6.1, "lifetime_ps": 28, "percent_of_heat": 3.8}, {"branch": 3, "at": "q = (0, 1/13, 0)", "equivalent_wavevectors": 2, "frequency_cm-1": 44, "speed_km_per_s": 5.5, "lifetime_ps": 21, "percent_of_heat": 3.4}, {"branch": 3, "at": "q = (0, 1/13, 1/5)", "equivalent_wavevectors": 4, "frequency_cm-1": 62, "speed_km_per_s": 6.1, "lifetime_ps": 8.6, "percent_of_heat": 2.6}, {"branch": 2, "at": "q = (1/9, 0, 0)", "equivalent_wavevectors": 2, "frequency_cm-1": 31, "speed_km_per_s": 4.3, "lifetime_ps": 20, "percent_of_heat": 1.9}, {"branch": 3, "at": "q = (1/9, 1/13, 0)", "equivalent_wavevectors": 4, "frequency_cm-1": 70, "speed_km_per_s": 6.2, "lifetime_ps": 5.2, "percent_of_heat": 1.7}, {"branch": 2, "at": "q = (0, 0, 1/5)", "equivalent_wavevectors": 2, "frequency_cm-1": 26, "speed_km_per_s": 4.4, "lifetime_ps": 23, "percent_of_heat": 1.6}, {"branch": 1, "at": "q = (0, 1/13, 1/5)", "equivalent_wavevectors": 4, "frequency_cm-1": 26, "speed_km_per_s": 2.8, "lifetime_ps": 25, "percent_of_heat": 1.6}], "heat_capacity_weighted_anharmonic_linewidth_percent_of_frequency": 3.1, "cubic_forces_at_classical_thermal_displacements_percent_of_harmonic": 26, "four_phonon_percent_of_heat_carrying_phonons_scattering": 6, "tunnelling_percent_of_conductivity": 11}, "structure": {"cell": {"a": 5.247, "b": 3.362, "c": 11.474, "beta": 90.28}, "sites": [["Ni", "2e", 0.0026, 0.25, 0.3509], ["Ni", "2e", 0.5063, 0.25, 0.4103], ["Ni", "2e", 0.5079, 0.25, 0.9006], ["Pd", "2e", 0.0063, 0.25, 0.8412], ["Si", "2e", 0.1786, 0.25, 0.5395], ["Si", "2e", 0.2023, 0.25, 0.0392], ["Si", "2e", 0.6615, 0.25, 0.2203], ["Si", "2e", 0.6766, 0.25, 0.6979]], "relaxed_in": "r²SCAN", "starting_structure": "an ordered model of a disordered alloy, made by putting other elements into a structure from the Materials Project or the Crystallography Open Database and relaxing it with the learned potential PET-OMat"}, "ground_state": {"method": "r²SCAN", "program": "dft", "energy_above_hull_meV_per_atom": 32, "magnetic_order": "none"}, "notes_on_the_results": {"notes": ["The conductivity would be 6% higher without four-phonon scattering, and unchanged in the relaxation-time approximation.", "Our own correction for the longest sound waves, which phono3py's mesh samples poorly, gives 13% of the conductivity.", "A separate calculation of its harmonic spectrum, by frozen waves, found no imaginary mode at its own wavevectors."]}, "run_times": {"this_property": ["Drawing of randomly displaced supercells: 2 s on 4 vCPUs (AMD EPYC).", "r²SCAN single point, 90 runs: from 18 s (48 atoms, 24 k-points) to 2.2 min (80 atoms, 48 k-points) on 16 vCPUs, summing to 73 min.", "phono3py and FourPhonon, phonon Boltzmann transport with three-phonon scattering and randomly sampled four-phonon processes, after a fit of force constants to given forces (16 atoms, 585 three-phonon q-points): 6.9 min on 16 vCPUs (Intel Xeon).", "Together these used 21 vCPU-hours."]}}